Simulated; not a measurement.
{"formula": "UPu2N4", "space_group": "Pbam", "property": "orbital make-up of the electronic states", "method": {"name": "r²SCAN, with Löwdin's projections of the states", "program": "our DFT code", "known_error": "In our tests on 61 crystals, our DFT code and VASP agreed within 0.05 eV on a centre and 1 point on a share nine times in ten, but another choice of orbitals often changes a share by 10 to 60% of itself, and typically moves a centre by 0.1 eV, or by 0.3 for an early metal's d and 0.7 for a metal's p."}, "notes": ["Our DFT code projects the states on free atoms' orbitals, made orthogonal by Löwdin's method, and our own script averages over energy, so counts and shares are approximate.", "A shell's centre is the mean energy of the middle 80% of its filled states, over all its element's atoms, and its marks are the means around their 10% and 90% points. Its count includes its share of the bonds, so a formally empty shell has one too.", "What a shell has below the lowest energy that is counted, as in the 2s bands of N, O and F, is left out, so its count can be short.", "Energies are from the Fermi level, and states are counted down to −12 eV. A shell may have gaps between its marks, so its centre is a mean and needn't be a level. Weight in a distant band can pull a mark far out, and the centre too.", "In reality the 5f states of U and Pu are much changed by spin–orbit coupling and by correlation, which are left out, so their figures are only a rough guide.", "Densities of states are of both spins, and are converged to about 5%, except beside narrow peaks and in dips. Those at the Fermi level are averaged over about 0.1 eV, so beside a steep edge they take in its tail.", "The rest of the states lies in shells that aren't named, such as most elements' outer s, or in no orbital, as between the atoms. Most metals' empty p shells aren't projected on, so their neighbours' counts and shares take in part of that weight.", "The d shells of U and Pu are wide enough to take in part of the neighbours' states, so their weight in the filled states and at the Fermi level can be too high.", "The remaining notes are on the crystal's structure and ground state.", "A partly filled 5f shell has several states in r²SCAN, and a calculation can end in one that is up to 0.1 eV per atom above the lowest, with another gap and another ranking of the magnetic orders. In our tests, r²SCAN's volumes for metals with moments on uranium, plutonium or americium ran from 6% too small to 15% too large. In our tests against measurement, r²SCAN bound U₂N₃ too strongly, by 0.12 to 0.15 eV per atom, though it had UN's formation energy right.", "The ground state's moments on uranium and plutonium are the spins alone, without the orbital moments that spin–orbit coupling brings. The real moments on uranium and plutonium, and their order, may be quite different, and in many such metals they vanish.", "r²SCAN can give a metal moments that are too large, or that the real one lacks, and can choose the wrong order."], "caution": "The crystal's structure or ground state is in some doubt; see the notes after the results.", "structure": {"cell": {"a": 5.826, "b": 10.021, "c": 3.539}, "sites": [["U", "2a", 0, 0, 0], ["Pu", "4h", 0.0544, 0.3247, 0.5], ["N", "4g", 0.1474, 0.8071, 0], ["N", "4h", 0.2348, 0.0398, 0.5]], "relaxed_in": "r²SCAN", "starting_structure": "a calculated one from the Alexandria database"}, "values": {"filled_shells": {"U 6d": {"electrons_per_atom": 1.8, "centre_eV": -4.2, "lower_mark_eV": -5.3, "upper_mark_eV": -2.5}, "U 5f": {"electrons_per_atom": 2.6, "centre_eV": -2.34, "lower_mark_eV": -4.0, "upper_mark_eV": -0.4}, "Pu 6d": {"electrons_per_atom": 1.5, "centre_eV": -3.61, "lower_mark_eV": -5.0, "upper_mark_eV": -1.5}, "Pu 5f": {"electrons_per_atom": 5.1, "centre_eV": -1.42, "lower_mark_eV": -3.1, "upper_mark_eV": -0.4}, "N 2p": {"electrons_per_atom": 3.7, "centre_eV": -3.5, "lower_mark_eV": -4.9, "upper_mark_eV": -2.1}}, "states_at_the_fermi_level_per_eV_per_atom": 0.78, "mean_states_per_eV_per_atom_in_ranges_from_the_fermi_level": {"−1.5 to 0 eV": 0.74, "−0.3 to 0 eV": 0.63, "0 to 0.3 eV": 0.87, "0 to 1.5 eV": 1.16}, "shares_at_the_fermi_level_percent": {"Pu 5f": 80, "U 5f": 13, "Pu 6d": 3, "N 2p": 3, "U 6d": 1, "the rest": 1}, "states_at_the_fermi_level_per_eV_per_atom_of_its_element": {"U 6d": 0.031, "U 5f": 0.69, "Pu 6d": 0.092, "Pu 5f": 2.19, "N 2p": 0.036}}, "ground_state": {"method": "r²SCAN", "program": "our DFT code", "energy_above_hull_meV_per_atom": 0, "magnetic_order": "ferromagnetic"}, "notes_on_the_results": {"notes": ["Within 1.5 eV of the Fermi level the density of states, per eV and atom and averaged over about 0.1 eV, is highest (1.75) at +0.40 eV. It stays above half of that from +0.18 to +0.58 eV. Within 1.5 eV of the Fermi level it is lowest (0.26) at −0.45 eV.", "The remaining notes are on the crystal's structure and ground state.", "DFT can miss strong correlation in the 5f bands of uranium and plutonium, so the real states at the Fermi level may be quite different."]}, "run_times": {"this_property": ["Our DFT code, r²SCAN single point with density of states (14 atoms, 240 k-points, 1,463-point k-mesh for the density of states, spin-polarised): 2.9 min on 16 vCPUs (Intel Xeon)."]}}